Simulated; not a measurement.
{"formula": "CaPt2As2", "space_group": "P4/nmm", "property": "orbital make-up of the electronic states", "method": {"name": "r²SCAN, with Löwdin's projections of the states", "program": "our DFT code", "known_error": "In our tests on 61 crystals, our DFT code and VASP agreed within 0.05 eV on a centre and 1 point on a share nine times in ten, but another choice of orbitals often changes a share by 10 to 60% of itself, and typically moves a centre by 0.1 eV, or by 0.3 for an early metal's d and 0.7 for a metal's p."}, "notes": ["Our DFT code projects the states on free atoms' orbitals, made orthogonal by Löwdin's method, and our own script averages over energy, so counts and shares are approximate.", "A shell's centre is the mean energy of the middle 80% of its filled states, over all its element's atoms, and its marks are the means around their 10% and 90% points. Its count includes its share of the bonds, so a formally empty shell has one too.", "Energies are from the Fermi level, and states are counted down to −12 eV, or −17 for As 4s and As 4p. A shell may have gaps between its marks, so its centre is a mean and needn't be a level. Weight in a distant band can pull a mark far out, and the centre too.", "Densities of states are of both spins, and are converged to about 5%, except beside narrow peaks and in dips. Those at the Fermi level are averaged over about 0.1 eV, so beside a steep edge they take in its tail.", "The rest of the states lies in shells that aren't named, such as most elements' outer s, or in no orbital, as between the atoms. Most metals' empty p shells aren't projected on, so their neighbours' counts and shares take in part of that weight.", "The empty d shell of Ca is projected on for the shares, and not for the counts.", "The d shell of Ca is wide enough to take in part of the neighbours' states, so its weight at the Fermi level can be too high.", "These states are calculated without spin–orbit coupling, which would split Pt 5d."], "structure": {"origin_choice": 2, "cell": {"a": 4.418, "c": 9.866}, "sites": [["Ca", "2c", 0.25, 0.25, 0.249], ["Pt", "2a", 0.75, 0.25, 0], ["Pt", "2c", 0.25, 0.25, 0.6221], ["As", "2b", 0.75, 0.25, 0.5], ["As", "2c", 0.25, 0.25, 0.8685]], "relaxed_in": "r²SCAN", "starting_structure": "a calculated one from the Alexandria database"}, "values": {"filled_shells": {"Pt 5d": {"electrons_per_atom": 8.9, "centre_eV": -3.75, "lower_mark_eV": -5.9, "upper_mark_eV": -1.5}, "As 4s": {"electrons_per_atom": 1.7, "centre_eV": -11.72, "lower_mark_eV": -13.3, "upper_mark_eV": -3.8}, "As 4p": {"electrons_per_atom": 3.7, "centre_eV": -4.44, "lower_mark_eV": -6.9, "upper_mark_eV": -0.7}}, "states_at_the_fermi_level_per_eV_per_atom": 0.52, "mean_states_per_eV_per_atom_in_ranges_from_the_fermi_level": {"−1.5 to 0 eV": 0.52, "−0.3 to 0 eV": 0.56, "0 to 0.3 eV": 0.39, "0 to 1.5 eV": 0.32}, "shares_at_the_fermi_level_percent": {"As 4p": 37, "Pt 5d": 35, "Ca 3d": 13, "As 4s": 5, "the rest": 10}, "states_at_the_fermi_level_per_eV_per_atom_of_its_element": {"Ca 3d": 0.33, "Pt 5d": 0.45, "As 4s": 0.071, "As 4p": 0.48}}, "ground_state": {"method": "r²SCAN", "program": "our DFT code", "energy_above_hull_meV_per_atom": 129, "magnetic_order": "none"}, "notes_on_the_results": {"notes": ["Within 1.5 eV of the Fermi level the density of states, per eV and atom and averaged over about 0.1 eV, is highest (0.62) at −0.70 eV. Within 1.5 eV of the Fermi level it is lowest (0.25) at +0.55 eV."]}, "run_times": {"this_property": ["Our DFT code, r²SCAN single point with density of states, 2 runs (10 atoms, 256 k-points, 1,575-point k-mesh for the density of states): 30 to 32 s each on 16 vCPUs (Intel Xeon).", "Of these, the runs added for the analysis of the shells (methods run: r²SCAN) used 8.5 vCPU-minutes.", "Of these, the runs added for the analysis of the Fermi level (methods run: r²SCAN) used 8.0 vCPU-minutes.", "A calculation may also rest on runs that weren't added for it."]}}